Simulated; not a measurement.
{"conductor": "Cu2Al3 (D513)", "space_group": "P-3m1 (164)", "shape": "a free-standing wire along [2-1-10]", "atoms_in_the_bare_cut's_repeat": "Al15Cu10", "nominal_diameter_nm_at_r²SCAN's_lattice": 1.06, "series": ["The wires of Cu2Al3 (D513) along [2-1-10]"], "about": "The ballistic conductance counts the channels that are open along the current, with the atoms at rest. It's the most that this perfect periodic structure could pass, with ideal contacts, and isn't a resistivity: a real line conducts far less once it's longer than a mean free path, and roughness can scatter its surface's states most.", "method": "Plane-wave PAW DFT in VASP, in r²SCAN, PBEsol and RPBE, at 450 eV, with the datasets Al and Cu, about 11 Å of vacuum and no dipole correction. The structure is r²SCAN's, and in PBEsol and RPBE it's scaled evenly to that method's own bulk volume, without being relaxed again. The self-consistent run, which gives the work function, has a Gaussian smearing of 0.06 eV, and k-points that span 60 Å or more. In its fixed potential we took the bands and their slopes at 48 k-points in r²SCAN, on a mesh that is 3 times as fine near the Fermi level. Our own script then continued each level linearly across its cell of that mesh, found the chemical potential at 300 K, and averaged the number of open channels over the electrons' energies. The bulk's values are calculated likewise, along the same direction. The nominal diameter and cross-section are those of a cylinder that holds the conductor's atoms at the bulk's mean volume for an atom. The excess energy is at 0 K, over as much of the bulk crystal as its atoms make. 1 fΩ m² is 10⁻¹⁵ Ω m², and one quantum is 77.5 µS.", "structure_found_by": "Of the round cuts of about this diameter through the crystal, we took the one that breaks the fewest bonds for its girth and keeps near the formula, by a count of bonds and not by DFT. It keeps r²SCAN's bulk lattice along its axis, in the shortest repeat. PBEsol relaxed all its atoms, both as cut and from a shaken start with no symmetry. The shaken one ended no lower, to within 8 meV, so r²SCAN then relaxed the other. Longer repeats and other packings weren't searched, so it needn't be the lowest form, and a real wire might reconstruct or break up. r²SCAN's relaxation has 0.1 eV of smearing, and k-points that span 80 Å or more. With those it also tried a start with parallel moments and one with mixed signs. No moment of 0.1 μB stayed that lowers the cell by 3 meV, so the final runs start with no spin. r²SCAN was also searched again with its final run's settings, from parallel and mixed moments, and the lowest settled state is taken if it's over 3 meV lower, in that method alone and with no further relaxation. Another magnetic order may be lower still. We also relaxed it once more from the start that gave r²SCAN's second state, but that didn't settle, so it isn't used.", "tests": "Our sums gave free electrons' exact conductance within 1% in one, two and three dimensions, but they can miscount at a node or a small gap, usually upwards, unless the mesh there is very fine. Several metals' bulk conductances are within about 1% of those that a second code, our DFT code, gave by another method, and CoSi's and CuAl2's within 3%. A finer mesh moved most tested bulks' by at most about 1%. In six wires, of Cu, Ru, Mo, NiAl, CoSi and NbAs, a cutoff of 600 eV, 5 Å more vacuum or denser k-points in the self-consistent run moved r²SCAN's conductance by at most 1.3%, its excess energy by 0.2% and its work function by 0.09 eV (2%). Two other settings matter more. ", "lab_check": "The conductance hasn't been checked against measurements. The work functions missed our check, on 24 clean faces of ten elements, in films of 1.5 nm or more, against Derry, Kern and Worth's recommended values (as arXiv:1902.07811 quotes them). On average r²SCAN's were 0.28 eV (5.9%) off, PBEsol's 0.20 eV (4.2%) and RPBE's 0.41 eV (8.7%), mostly too low, where our mark was 5%. Their changes between faces were 38 to 43% off, against a mark of 35%, though about 89% had the right sign.", "doubts": ["Some of these results are doubtful; see the notes after them."], "results": {"r²SCAN": {"ballistic_conductance_along": {"[2-1-10]": {"in_quanta_of_2e2_over_h": 7.24, "per_area_of_the_cross_section_per_fOhm_m2": 0.634, "the_bulk's_per_fOhm_m2": 0.547, "over_the_bulk's": 1.16, "quanta_with_the_chemical_potential_shifted_by_eV": {"-0.2": 7.08, "-0.1": 7.3, "+0.1": 7.63, "+0.2": 6.65}, "percent_in_the_up_spin": 47, "conductivity_over_the_bulk's_if_all_states_had_one_lifetime": 0.874}}, "the_bulk's_density_of_states": 0.19, "work_function_eV": 4.36, "excess_energy_eV_per_atom": 0.557, "excess_energy_per_nominal_surface_J_m2": 1.63, "moments_in_the_atoms'_spheres_muB": {"least": -0.08, "most": 0.08, "sum": 0.03}, "another_state_of_the_spins": {"from": "the relaxation's own state, so the values above are from larger starting moments", "the_cell's_energy_over_the_state_above_eV": 0.039, "moments_muB": "none", "conductance_per_area_per_fOhm_m2": {"[2-1-10]": 0.644}}}, "PBEsol": {"lengths_scaled_by": 1.0001, "ballistic_conductance_along": {"[2-1-10]": {"in_quanta_of_2e2_over_h": 7.29, "per_area_of_the_cross_section_per_fOhm_m2": 0.638, "the_bulk's_per_fOhm_m2": 0.58, "over_the_bulk's": 1.1, "quanta_with_the_chemical_potential_shifted_by_eV": {"-0.2": 7.38, "-0.1": 7.62, "+0.1": 8.13, "+0.2": 7.74}, "conductivity_over_the_bulk's_if_all_states_had_one_lifetime": 0.824}}, "the_bulk's_density_of_states": 0.234, "work_function_eV": 4.31, "excess_energy_eV_per_atom": 0.557, "excess_energy_per_nominal_surface_J_m2": 1.63}, "RPBE": {"lengths_scaled_by": 1.0197, "ballistic_conductance_along": {"[2-1-10]": {"in_quanta_of_2e2_over_h": 7.1, "per_area_of_the_cross_section_per_fOhm_m2": 0.598, "the_bulk's_per_fOhm_m2": 0.608, "over_the_bulk's": 0.983, "quanta_with_the_chemical_potential_shifted_by_eV": {"-0.2": 8.24, "-0.1": 7.81, "+0.1": 7.92, "+0.2": 8.03}, "conductivity_over_the_bulk's_if_all_states_had_one_lifetime": 0.826}}, "the_bulk's_density_of_states": 0.274, "work_function_eV": 4.21, "excess_energy_eV_per_atom": 0.444, "excess_energy_per_nominal_surface_J_m2": 1.25}}, "agreement_on_the_conductance_per_area": {"[2-1-10]": {"range_across_methods_as_percent_of_their_mean": 6, "it_is": "within 3% of the bulk's in at least one method"}}, "inside_the_wire": {"about": "In r²SCAN. The shares of the conductance along [2-1-10] weigh each state by its projections on the atoms' spheres, which favour d orbitals.", "a_bond_joins_atoms_of_the_ideal_cut_within_A": 3.0, "percent_of_the_bulk's_bonds_lost": 22, "mean_change_in_a_bond's_length_percent": -0.6, "widest_distance_across_between_nuclei_A": 10.0, "percent_of_atoms_that_lost_a_bond": 68, "percent_of_the_conductance_on_those": 74}, "structure_in_r²SCAN": {"repeat_A": [[4.0963, 0.0, 0.0]], "currents'_directions": {"[2-1-10]": [1.0, 0.0, 0.0]}, "atoms_A": [["Al", 2.048, 5.945, 9.942], ["Cu", 2.048, 5.968, 7.517], ["Al", 0.0, 7.07, 8.445], ["Al", 2.048, 3.57, 8.437], ["Cu", 0.0, 7.007, 10.861], ["Cu", 2.048, 3.685, 10.86], ["Al", 0.0, 4.758, 11.889], ["Al", 0.0, 4.852, 6.59], ["Al", 0.0, 2.418, 10.09], ["Cu", 2.048, 5.985, 12.509], ["Cu", 0.0, 2.337, 7.672], ["Cu", 0.0, 7.266, 5.954], ["Cu", 2.048, 3.785, 5.769], ["Al", 2.048, 8.38, 11.742], ["Al", 2.048, 8.489, 6.59], ["Al", 0.0, 9.404, 9.927], ["Al", 2.048, 6.174, 5.005], ["Cu", 0.0, 2.409, 12.564], ["Cu", 0.0, 9.339, 7.521], ["Al", 0.0, 7.215, 13.379], ["Al", 2.048, 3.614, 13.416], ["Al", 2.048, 1.339, 11.889], ["Al", 2.048, 1.429, 6.67], ["Al", 0.0, 2.503, 5.18], ["Cu", 0.0, 9.433, 12.326]]}, "notes_on_the_results": {"doubts": ["It has moments in r²SCAN, unlike the bulk in these runs. r²SCAN tends to overestimate a metal's moments, so they may be too large or spurious.", "Only r²SCAN's values are of a state with spin, as the other methods' final runs have none, which is part of their spread.", "In r²SCAN two starts ended in different states of the spins. "]}, "run_times": ["r²SCAN relaxation of a bulk crystal, in VASP, 2 runs (5 atoms): 97 to 263 s each on 16 vCPUs (AMD EPYC).", "r²SCAN bands of a bulk crystal, in VASP (5 atoms): 396 s on 32 vCPUs (AMD EPYC).", "PBEsol relaxation of a bulk crystal, in VASP, 2 runs (5 atoms): 46 to 96 s each on 16 vCPUs (AMD EPYC).", "PBEsol bands of a bulk crystal, in VASP (5 atoms): 164 s on 32 vCPUs (AMD EPYC).", "RPBE relaxation of a bulk crystal, in VASP, 2 runs (5 atoms): 24 to 106 s each on 16 vCPUs (Intel Xeon).", "RPBE bands of a bulk crystal, in VASP (5 atoms): 156 s on 32 vCPUs (AMD EPYC).", "PBEsol relaxation of a wire, in VASP, 2 runs (25 atoms): 343 to 431 s each on 32 vCPUs (AMD EPYC).", "r²SCAN relaxation of a wire, in VASP (25 atoms): 898 s on 32 vCPUs (AMD EPYC).", "r²SCAN single point of a wire, in VASP, 4 runs (25 atoms): 406 to 1,121 s each on 32 vCPUs (AMD EPYC, Intel Xeon).", "r²SCAN bands of a wire, in VASP, 2 runs (25 atoms): 1,323 to 2,758 s each on 32 vCPUs (AMD EPYC, Intel Xeon).", "r²SCAN single point of a bulk crystal, in VASP (5 atoms): 474 s on 16 vCPUs (AMD EPYC).", "PBEsol bands of a wire, in VASP (25 atoms): 826 s on 32 vCPUs (AMD EPYC).", "PBEsol single point of a bulk crystal, in VASP (5 atoms): 160 s on 16 vCPUs (Intel Xeon).", "RPBE bands of a wire, in VASP (25 atoms): 717 s on 32 vCPUs (AMD EPYC).", "RPBE single point of a bulk crystal, in VASP (5 atoms): 178 s on 16 vCPUs (Intel Xeon).", "relaxation and then bands in VASP, with no result: 6,722 s on 32 vCPUs (AMD EPYC)."]}